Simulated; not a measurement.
{"formula": "SrSnF4", "space_group": "P4/mmm", "property": "effective masses", "method": {"name": "r²SCAN without spin–orbit coupling or phonons, as the bare bands' conductivity masses, averaged over each edge's carriers at 300 K", "program": "The DFT code and BoltzTraP2 26.3.1", "known_error": "In our tests against HSE06 with spin–orbit coupling, r²SCAN's mean masses were 8% off for the electrons of 12 semiconductors and 13% off for the holes of nine, which were mostly too light."}, "notes": ["A carrier's mass is the harmonic mean over directions.", "The distance to the next band is the least at one k-point, among the states within 0.1 eV of the edge.", "Spin–orbit coupling on its heavy atoms can change the masses markedly.", "The remaining notes are on the crystal's structure and ground state.", "The gap of a halide in r²SCAN is typically 25 to 35% too narrow, by our tests."], "caution": "The crystal's structure or ground state is in some doubt; see the notes after the results.", "structure": {"cell": {"a": 4.107, "c": 5.799}, "sites": [["Sr", "1a", 0, 0, 0], ["Sn", "1d", 0.5, 0.5, 0.5], ["F", "4i", 0, 0.5, 0.2484]], "relaxed_in": "r²SCAN", "starting_structure": "a calculated one from the Alexandria database"}, "values": {"electron_mass_mₑ": 0.52, "electron_masses_by_direction_mₑ": {"in the ab plane": 0.53, "along c": 0.51}, "electron_density_of_states_mass_mₑ": 0.52, "effective_density_of_conduction_states_at_300_K_per_cm3": 9.4e+18, "conduction_bottom_at": "Z", "distance_to_the_next_conduction_band_eV": 2.88, "hole_mass_mₑ": 2.6, "hole_masses_by_direction_mₑ": {"in the ab plane": 3.0, "along c": 2.1}, "hole_density_of_states_mass_mₑ": 2.5, "effective_density_of_valence_states_at_300_K_per_cm3": 1e+20, "valence_top_at": "A", "distance_to_the_next_valence_band_eV": 2.9}, "ground_state": {"method": "r²SCAN", "program": "dft", "energy_above_hull_meV_per_atom": 80, "magnetic_order": "none"}, "notes_on_the_results": {"notes": ["The remaining notes are on the crystal's structure and ground state.", "Another structure of this formula, one built by analogy with a form of BaSnF₄, in space group P4/nmm, lies 53 meV per atom below the crystal."]}, "run_times": {"this_property": ["r²SCAN single point with band energies, 6 runs (6 atoms, 96 k-points): from 5 s (bands at 3 k-points) to 10 s (bands at 320 k-points) on 4 vCPUs (AMD EPYC), summing to 47 s.", "BoltzTraP2, band interpolation and Boltzmann transport (6 atoms, 2 bands, 290 irreducible k-points): 15 s on 4 vCPUs (AMD EPYC).", "Together these used 4.1 vCPU-minutes."]}}